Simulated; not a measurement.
{"material": "amorphous La₄₅Hf₂₇Si₂₀Al₈ oxide", "family": "amorphous high-κ oxides", "design": {"base": "La", "second": "Si", "second_percent": 20, "third": "Al", "third_percent": 8, "fourth": "Hf", "fourth_percent": 27, "nitrogen": 0}, "nominal_atomic_percent": {"Al": 2.93, "Hf": 9.87, "La": 16.45, "O": 63.44, "Si": 7.31}, "method": "The learned potential PET-MAD-S 1.6 cooled 6 melts of about 101 atoms (starting temperature 4100 to 4500 K) at 90 to 98 K/ps, with its pressure corrected to DFT's, to 45% of their starting temperature, and then to 300 K in a few ps. r²SCAN+rVV10 then relaxed each glass's atoms and volume at 0 K. Springs kept the hot anions from pairing. So fast a quench leaves more disorder than a real glass has, and the composition may really crystallise or unmix. VASP then calculated the cells in r²SCAN+rVV10 at one k-point, without spin. A cell counts as relaxed if no force is over 0.15 eV/Å. A learned potential proposes how the ions follow a strain or a field, and directions in which it slides are pinned. That can leave one cell's modulus a fifth too high. The moduli are Voigt's averages, an upper bound. Neighbours are counted within 1.32 times the cation's usual distance to its three nearest anions, and their means are over the cations. The mean bond length averages each kind of bond's median. The formation energy is from the elements' crystals and molecules, whose runs had their own cutoff and k-meshes, with no correction. The electrons' responses are plain r²SCAN's. The spectrum is of independent electrons on a finer mesh, with the empty bands raised by HSE06's shift. Tauc's line is fitted where α is 30,000 to 200,000 per cm, and no gap is given where it ends well below the cells' lowest transitions. The index is at 633 nm, from ε∞ in a finite field, with that spectrum's dispersion.", "check_against_measurements": {"summary": "Against measurements on dense films and bulk glasses of oxides and oxynitrides, this method's mean error, and its root-mean-square error in a change, were: density 1% low and 5% (45 cases); Young's modulus 18% low and 21% (29 cases); index 1% high and 3% (34 cases); dielectric constant κ 3% low and 37% (76 cases); Tauc gap 13% low and 23% (31 cases, and 1 with no value). Over amorphous materials of all sorts, they were 1% high and 2% for 50 bond lengths, and 1% high and 13% for 53 coordination numbers. No formation energy or thermal conductivity was compared.", "properties": {"density": {"bar": "met", "least_change_taken_as_resolved": "12%"}, "Young's modulus": {"bar": "missed, with an error in a change of 21% (23% among films), against a bar of 11% and 64% for predicting no change", "least_change_taken_as_resolved": "26%"}, "refractive index": {"bar": "missed, with an error in a change of 4.1% among films, against a bar of 3.5% and 19% for predicting no change", "least_change_taken_as_resolved": "7%"}, "dielectric constant κ": {"bar": "missed, with an error in a change of 37% (45% among films), against a bar of 15% and 90% for predicting no change", "least_change_taken_as_resolved": "57%"}, "Tauc gap": {"bar": "missed, with an error in a change of 23%, against a bar of 9% and 39% for predicting no change", "least_change_taken_as_resolved": "26%"}, "mean bond length": {"bar": "missed, with an error in a change of 2.7% among films, against a bar of 2% and 22% for predicting no change", "least_change_taken_as_resolved": "4%"}, "mean coordination number": {"bar": "missed, with an error in a change of 13% (15% among films), against a bar of 10% and 69% for predicting no change", "least_change_taken_as_resolved": "17%"}}}, "known_limit": "In the comparison with measurements, five of nine films with much La or Zr had a calculated κ of 1.6 to 1.8 times the measured one, though two of LaLuO₃ had a third too little. So a rise in κ that comes from adding either may not be real.", "density_g_per_cm3": {"mean": 6.136, "standard_error": 0.033, "cells": 6}, "youngs_modulus_gpa": {"mean": 93.913, "standard_error": 2.551, "cells": 6}, "refractive_index": {"mean": 1.922, "standard_error": 0.005, "cells": 4}, "static_dielectric_constant": {"mean": 16.685, "standard_error": 0.419, "cells": 4}, "tauc_gap_ev": {"mean": 5.796, "standard_error": 0.039, "cells": 4}, "mean_coordination": {"mean": 5.928, "standard_error": 0.062, "cells": 6}, "mean_bond_length_angstrom": {"mean": 2.235, "standard_error": 0.007, "cells": 6}, "formation_energy_ev_per_atom": {"mean": -3.589, "standard_error": 0.004, "cells": 6}, "reuss_lower_bound_on_youngs_modulus_gpa": 83.499, "neighbours": {"Al": {"O": {"number": 4.167, "median_distance_angstrom": 1.773}}, "Hf": {"O": {"number": 5.767, "median_distance_angstrom": 2.066}}, "La": {"O": {"number": 7.19, "median_distance_angstrom": 2.512}}, "O": {"Al": {"number": 0.195, "median_distance_angstrom": 1.773}, "Hf": {"number": 0.899, "median_distance_angstrom": 2.066}, "La": {"number": 1.868, "median_distance_angstrom": 2.512}, "Si": {"number": 0.457, "median_distance_angstrom": 1.632}}, "Si": {"O": {"number": 4.0, "median_distance_angstrom": 1.632}}}, "spectrum": {"note": "Near and below the gap it includes the defect states that so fast a quench leaves.", "photon_energy_ev": [4.8, 5.3, 5.8, 6.3, 6.8, 7.3, 7.8, 8.3, 8.8], "epsilon_2": [0.0, 0.0, 0.041, 0.352, 1.278, 2.67, 3.38, 3.735, 4.045]}, "notes_on_the_results": {"remarks": ["HSE06's highest filled and lowest empty levels at Γ, which may be a defect's, lie 5.45, 5.40, 5.53, 5.37 eV apart in the cells. It puts the six levels on each side of the gap 1.23 eV further apart, on average, than r²SCAN does.", "Tauc's line is fitted to the cells' mean r²SCAN spectrum of independent electrons, raised by that much, where α is 30,000 to 200,000 cm⁻¹. α first reaches 10,000 cm⁻¹ at 5.95 eV and 100,000 cm⁻¹ at 6.60 eV.", "The cells' own indices are 1.923, 1.912, 1.935, 1.917, and those cells' mean density is 6.113 g/cm³."]}, "run_times": ["melt and quench on the learned potential PET-MAD-S 1.6 (with VASP's single points, to correct its pressure), 6 runs (96 to 104 atoms): 7,924 to 13,511 s each on 4 vCPUs (AMD EPYC).", "r²SCAN+rVV10 relaxation in VASP, 6 runs (96 to 104 atoms): 446 to 2,473 s each on 16 vCPUs (AMD EPYC, Intel Xeon).", "r²SCAN response to a field in VASP, 4 runs (101 to 104 atoms): 1,740 to 4,808 s each on 16 vCPUs (AMD EPYC, Intel Xeon).", "r²SCAN+rVV10 force constants in VASP, 4 runs (101 to 104 atoms): 623 to 1,380 s each on 16 vCPUs (AMD EPYC, Intel Xeon).", "r²SCAN+rVV10 elastic constants in VASP, 6 runs (96 to 104 atoms): 1,791 to 3,587 s each on 16 vCPUs (AMD EPYC, Intel Xeon).", "HSE06 levels in VASP, 4 runs (101 to 104 atoms): 437 to 583 s each on 16 vCPUs (AMD EPYC).", "r²SCAN optical spectrum in VASP, 4 runs (101 to 104 atoms): 640 to 1,254 s each on 16 vCPUs (AMD EPYC, Intel Xeon).", "r²SCAN response to a field in VASP (again, by damped steps, as the Born charges had missed their sum rule) (101 atoms): 2,585 s on 16 vCPUs (Intel Xeon)."]}